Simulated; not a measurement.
{"formula": "CdSiP2", "space_group": "I-42d", "property": "the optical frequencies, with the atoms that move in each", "method": {"name": "lattice dynamics at Γ, starting from the crystal as relaxed in HSE06", "program": "our DFT code", "run_in": "HSE06", "as_run": ["Our DFT code calculated the vibrations at Γ by perturbation theory in HSE06, for the relaxed crystal. The force constants come from a coarser k-mesh than usual, and are corrected by the change that r²SCAN shows between the two."], "in_general": "The harmonic frequencies at the zone centre of the primitive cell are calculated in the ground state's own method and magnetic order, for a metal or an insulator. They leave out the longitudinal shift, anharmonicity and the rest of the zone, so they can't show that a crystal is stable. Against 15 or more crystals' measurements, r²SCAN's and HSE06's highest frequency was typically 2 or 3% off, more if soft. Our DFT code gives the force constants, or VASP the forces on displaced atoms, from which our own scripts take them. The scripts impose the crystal's symmetry and the acoustic sum rule, and find the modes."}, "notes": ["Our DFT code calculated the vibrations at Γ by perturbation theory in HSE06, for the relaxed crystal. The force constants come from a coarser k-mesh than usual, and are corrected by the change that r²SCAN shows between the two."], "values": {"lowest_optical_vibration_at_Γ_in_cm⁻¹": 71, "highest_vibration_at_Γ_without_the_longitudinal_shift_in_cm⁻¹": 489}, "structure": {"cell": {"a": 5.693, "c": 10.49}, "sites": [["Cd", "4a", 0, 0, 0], ["Si", "4b", 0, 0, 0.5], ["P", "8d", 0.2966, 0.25, 0.125]], "relaxed_in": "HSE06", "starting_structure": "a calculated one from the Open Quantum Materials Database"}, "notes_on_the_results": {"notes": ["Optical vibrations at Γ in cm⁻¹, each with the element that has the largest share of its kinetic energy: 71 (×2, 83% Cd), 90 (93% Cd), 112 (38% Cd), 156 (×2, 36% Cd), 252 (×2, 50% P), 281 (×2, 86% P), 298 (100% P), 299 (85% P), 318 (62% P), 326 (100% P), 388 (100% P), 450 (67% Si), 454 (×2, 62% Si), 489 (55% P), 489 (×2, 53% Si). In a polar crystal these are the transverse frequencies.", "Each element's frequency in cm⁻¹, if one of its atoms moved in every primitive cell, all in step, with the other atoms held, as a root mean square over sites and directions: Cd 121, Si 379 and P 327. The root mean square of all the frequencies at Γ, with the three acoustic ones as zero, is 305 cm⁻¹."]}, "run_times": {"this_calculation": ["Our DFT code, HSE06 DFPT Γ-point phonons with their ground state (8 atoms, 75 k-points): 5.0 min on 32 vCPUs (AMD EPYC).", "Our DFT code, r²SCAN DFPT Γ-point phonons with their ground state, 2 runs (8 atoms): 55 s (75 k-points) and 1.7 min (5×5×5 k-mesh) on 16 vCPUs.", "Together these used 3.4 vCPU-hours."]}}